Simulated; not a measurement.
{"formula": "Sc3Au4", "space_group": "I4/mmm", "property": "relaxed structure and formation energy", "method": {"name": "r²SCAN", "program": "our DFT code", "known_error": "On alloys and other crystals with few anions or none in our tests, it missed measured formation enthalpies by 0.05 eV per atom and volumes by 1.5% on average. Its competing phases and elements may have used any of our builds. Put on one zero, their energies agreed within 0.13 meV per atom in nine of ten, but about one magnetic run in fifty ended in another state."}, "notes": ["A learned potential took the relaxation's first steps, and DFT finished it. No distortion of lower symmetry was looked for, except any that an order of spins or orbitals brings, so the crystal may be unstable against one.", "The values with spin–orbit coupling rest on a further run, with no atom moved and the spins started along c. All the others leave it out. In our tests on six compounds, our DFT code and VASP differed by 0.01 eV per atom on average in the coupling's effect on the formation energy.", "The hull is built from a list of measured and predicted phases of these elements, in the same method. Most of those were relaxed by a learned potential and then loosely by DFT, which in a few left the potential's cell as it was.", "In our tests the cohesive energies of 22 transition metals missed by 0.4 eV per atom on average, and a compound carries its elements' errors in proportion.", "The states at the Fermi level are averaged over about 0.1 eV.", "A label such as Sc1 counts that element's sites, in the structure's order.", "The formation energy is relative to hcp Sc (ferromagnetic in r²SCAN, unlike the real metal; the moments lower that metal by about 40 meV per Sc atom) and fcc Au.", "Our list of phases has no other structure of this formula, so none was compared.", "r²SCAN can give a metal moments that are too large, or that the real one lacks, and can choose the wrong order."], "caution": "Some of these results are doubtful; see the notes after them.", "structure": {"cell": {"a": 3.57, "c": 21.14}, "sites": [["Sc", "2a", 0, 0, 0], ["Sc", "4e", 0, 0, 0.2978], ["Au", "4e", 0, 0, 0.1437], ["Au", "4e", 0, 0, 0.4332]], "relaxed_in": "r²SCAN", "before_relaxation": {"source": "a calculated one from the Alexandria database", "space_group": "I4/mmm", "cell": {"a": 3.599, "c": 21.268}, "sites": [["Sc", "2a", 0, 0, 0], ["Sc", "4e", 0, 0, 0.2975], ["Au", "4e", 0, 0, 0.1448], ["Au", "4e", 0, 0, 0.4331]]}}, "values": {"formation_energy_eV_per_atom": -0.784, "energy_above_hull_meV_per_atom": 82, "cohesive_energy_eV_per_atom": 4.47, "band_gap_eV": 0.0, "states_at_fermi_level_per_eV_per_atom": 0.43, "unenhanced_sommerfeld_coefficient_mJ_per_K2_per_mol_of_atoms": 1.0, "density_g_per_cm3": 11.37, "volume_Å3_per_atom": 19.25, "magnetic_order": "antiferromagnetic", "kind_of_order_is_decided_in_this_method": false, "net_moment_μB_per_formula_unit": 0.0, "formation_energy_with_spin_orbit_eV_per_atom": -0.802, "band_gap_with_spin_orbit_eV": 0.0, "states_at_fermi_level_with_spin_orbit_per_eV_per_atom": 0.45, "dimensions_of_bonding": 3, "is_polar": false, "nearest_neighbours_Å": {"Sc–Au": 2.81, "Au–Au": 2.82}, "neighbours": {"Sc1": "10 Au (8 at 2.89 and 2 at 3.04 Å) and 4 Sc at 3.57 Å", "Sc2": "6 Au (4 at 2.81, 1 at 2.86 and 1 at 3.26 Å) and 8 Sc (4 at 3.23 and 4 at 3.57 Å)", "Au1": "6 Sc (4 at 2.81, 1 at 3.04 and 1 at 3.26 Å) and 4 Au at 3.00 Å", "Au2": "5 Au (1 at 2.82 and 4 at 3.00 Å) and 5 Sc (1 at 2.86 and 4 at 2.89 Å)"}, "lowest_mixture_of_other_formulas": [{"formula": "ScAu", "space_group": "Cmcm", "share_of_atoms": 0.571, "formation_energy_eV_per_atom": -0.86, "structure_is_by_analogy": true}, {"formula": "ScAu2", "space_group": "I4/mmm", "share_of_atoms": 0.429, "formation_energy_eV_per_atom": -0.874, "structure_is_from": "the Materials Project"}], "energy_above_that_mixture_meV_per_atom": 82}, "notes_on_the_results": {"notes": ["The ScAu in the mixture lies 5 meV per atom below a measured form, which is in space group Pm-3m (COD 1510291).", "The magnetic order is undecided, since the lowest states are too close to rank with confidence."]}, "run_times": {"relaxation_and_ground_state": ["The learned potential PET-MAD, first guess at the structure, which DFT may not use (7 atoms): 14 s on 4 vCPUs (Intel Xeon).", "Our DFT code, r²SCAN single point, 8 runs: from 12 s (7 atoms, 256 k-points, light settings) to 46 s (7 atoms, 784 k-points, spin-polarised) on 4 vCPUs (Intel Xeon), summing to 3.7 min.", "Our DFT code, r²SCAN single point, 4 runs (spin-polarised): from 21 s (14 atoms, 392 k-points) to 64 s (28 atoms, 128 k-points, light settings) on 16 vCPUs, summing to 2.3 min.", "Our DFT code, r²SCAN relaxation (7 atoms, 288 k-points, spin-polarised, 4 steps): 12 s on 16 vCPUs (AMD EPYC).", "Our DFT code, r²SCAN single point, 2 runs (spin-polarised, light settings): 59 s (14 atoms, 128 k-points) and 1.8 min (7 atoms, 256 k-points) on 4 vCPUs (Intel Xeon).", "Our DFT code, r²SCAN single point, 2 runs (14 atoms, 128 k-points, spin-polarised, light settings): 68 to 79 s each on 16 vCPUs (Intel Xeon).", "Our DFT code, r²SCAN single point with band energies (14 atoms, 392 k-points, bands at 100 k-points, spin-polarised): 47 s on 16 vCPUs (Intel Xeon).", "Our DFT code, r²SCAN single point with density of states (14 atoms, 98 k-points, 784-point k-mesh for the density of states, spin-polarised): 18 s on 16 vCPUs (AMD EPYC).", "Our DFT code, r²SCAN+SOC single point with density of states (14 atoms, 98 k-points, 784-point k-mesh for the density of states): 48 s on 16 vCPUs (AMD EPYC).", "Together these used 2.3 vCPU-hours."]}}